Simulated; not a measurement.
{"formula": "SrCa3Rh", "space_group": "Pm", "property": "magnetic moments under pressure", "method": {"name": "r²SCAN, from cells of slightly less and more volume with the shape and atoms relaxed, at 0 K", "program": "dft", "known_error": "In our tests of r²SCAN on three strongly magnetic metals, the net moment's fall with pressure was within 12% of the measured one in two of them, but three times too small in YFe₂, and in 29 crystals whose d ln m/d ln V was 1 or more, another meta-GGA found no magnetic order in half, and typically differed by a factor of two in the rest."}, "caution": "The crystal's structure or ground state is in some doubt; see the notes after the results.", "values": {"log_moment_slope_with_log_volume": 3.21, "hydrostatic_bulk_modulus_GPa": 21.0}, "structure": {"cell": {"a": 9.066, "b": 4.081, "c": 9.691, "beta": 101.43}, "sites": [["Sr", "1a", 0, 0, 0], ["Sr", "1b", 0.4236, 0.5, 0.1418], ["Ca", "1a", 0.2104, 0, 0.4108], ["Ca", "1a", 0.3526, 0, 0.7873], ["Ca", "1a", 0.5996, 0, 0.5195], ["Ca", "1b", 0.0165, 0.5, 0.6409], ["Ca", "1b", 0.662, 0.5, 0.8518], ["Ca", "1b", 0.8122, 0.5, 0.2464], ["Rh", "1a", 0.6539, 0, 0.0572], ["Rh", "1b", 0.3825, 0.5, 0.5869]], "relaxed_in": "r²SCAN", "starting_structure": "a calculated one from the Alexandria database"}, "ground_state": {"method": "r²SCAN", "program": "dft", "energy_above_hull_meV_per_atom": 43, "magnetic_order": "ferromagnetic", "kind_of_order_is_decided_in_this_method": false}, "notes_on_the_results": {"notes": ["With 2% less and more volume (steps of 0.02 in ln V), and the shape and atoms relaxed, in the same magnetic order, the pressure changes by +0.44 and −0.40 GPa, which is a bulk modulus of 21.0 GPa. Each 1% of volume changes a by 0.40%, b by 0.14% and c by 0.47%, and the angles too.", "The integral of the spin density's size, which is 0.15 μB per atom, changes by −6.34% when squeezed and by +6.50% when stretched, so d ln m/d ln V is 3.21. The net moment changes by +0.001 and −0.001 μB per formula unit.", "The remaining notes are on the crystal's structure and ground state.", "The magnetic order is undecided, since no order with opposed spins was tried. DFT often gives a metal weak moments that the real one lacks, so this one's may not be real."]}, "run_times": {"this_property": ["r²SCAN relaxation in a fixed cell, 7 runs (10 atoms, 240 k-points, spin-polarised): from 2.6 min to 9.0 min (both of those: 3 steps) on 16 vCPUs, summing to 42 min."]}}